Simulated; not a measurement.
{"formula": "Cu2MoS4", "space_group": "P-42m", "property": "relaxed structure and formation energy", "method": {"name": "r²SCAN+rVV10", "program": "dft", "known_error": "On layered crystals in our tests, it missed measured formation enthalpies by 0.08 eV per atom and volumes by 1.9% on average. Its competing phases and elements may have used any of our builds. Put on one zero, their energies agreed within 0.13 meV per atom in nine of ten, but about one magnetic run in fifty ended in another state."}, "notes": ["A learned potential took the relaxation's first steps, and DFT finished it. No distortion of lower symmetry was looked for, except any that an order of spins or orbitals brings, so the crystal may be unstable against one.", "The hull is built from a list of measured and predicted phases of these elements, in the same method. Most of those were relaxed by a learned potential and then loosely by DFT, which in a few left the potential's cell as it was.", "In our tests the cohesive energies of 22 transition metals missed by 0.4 eV per atom on average, and a compound carries its elements' errors in proportion.", "The formation energy is relative to fcc Cu, bcc Mo and orthorhombic S₈.", "r²SCAN+rVV10 puts Cu's and Ag's filled d levels too high, so such a compound's gap is typically 0.6 to 1.1 eV too narrow, and can close."], "structure": {"cell": {"a": 5.36, "c": 5.166}, "sites": [["Cu", "2e", 0.5, 0, 0], ["Mo", "1a", 0, 0, 0], ["S", "4n", 0.2404, 0.2404, 0.2494]], "relaxed_in": "r²SCAN+rVV10", "before_relaxation": {"source": "a calculated one from the Alexandria database", "space_group": "P-42m", "cell": {"a": 5.434, "c": 5.747}, "sites": [["Cu", "2e", 0.5, 0, 0], ["Mo", "1a", 0, 0, 0], ["S", "4n", 0.2378, 0.2378, 0.2267]]}}, "values": {"formation_energy_eV_per_atom": -0.516, "energy_above_hull_meV_per_atom": 75, "cohesive_energy_eV_per_atom": 4.31, "band_gap_eV": 1.15, "gap_is_direct": false, "least_direct_gap_eV": 1.57, "density_g_per_cm3": 3.93, "volume_Å3_per_atom": 21.2, "magnetic_order": "none", "dimensions_of_bonding": 2, "is_polar": false, "nearest_neighbours_Å": {"Mo–S": 2.23, "Cu–S": 2.29}, "neighbours": {"Cu": "4 S at 2.29 Å and 2 Mo at 2.68 Å [CuS₄ tetrahedron, angles 105 to 112°]", "Mo": "4 S at 2.23 Å and 4 Cu at 2.68 Å [MoS₄ tetrahedron]", "S": "1 Mo at 2.23 Å and 2 Cu at 2.29 Å"}, "shortest_distances_of_other_pairs_Å": {"Cu–Cu": 3.79}, "lowest_mixture_of_other_formulas": [{"formula": "CuS", "space_group": "R-3m", "share_of_atoms": 0.571, "formation_energy_eV_per_atom": -0.291, "structure_is_from": "our own calculations"}, {"formula": "MoS2", "space_group": "P6_3/mmc", "share_of_atoms": 0.429, "formation_energy_eV_per_atom": -0.991, "structure_is_from": "the Materials Project"}], "energy_above_that_mixture_meV_per_atom": 75}, "notes_on_the_results": {"notes": ["Through its 4 S, Cu shares edges with 2 Mo, and corners with 4 Cu (Cu–S–Cu 111°). Through its 4 S, Mo shares edges with 4 Cu.", "The strongest bonds, judged by their lengths, form layers, and the shortest contact between those is S–S at 3.65 Å.", "Another structure of this formula, one built by analogy with a form of Cu₂WS₄, in space group I-42m, lies 7 meV per atom below the crystal. That structure has a formation energy of −0.523 eV per atom and 20.7 Å³ per atom, and is listed with 7 atoms in its primitive cell. On its own mesh of k-points, that structure's gap is 1.3 eV in r²SCAN+rVV10.", "The CuS in the mixture lies 8 meV per atom below a measured form, which is in space group P6_3/mmc (COD 9009723).", "The relaxed crystal is itself among the listed phases, one built by analogy with a form of Cu₂WS₄.", "No moments survive from a start with parallel spins.", "The band gap is indirect, from A to X. The least direct gap lies at a point near k = (0.39, 0, 0). Here k is in the reciprocal axes of the conventional cell."]}, "run_times": {"relaxation_and_ground_state": ["The learned potential PET-MAD, first guess at the structure, which DFT may not use (7 atoms): 10 s on 4 vCPUs (AMD EPYC).", "r²SCAN+rVV10 single point (7 atoms, 54 k-points, spin-polarised): 15 s on 4 vCPUs (AMD EPYC).", "r²SCAN+rVV10 relaxation, 3 runs (7 atoms): from 9 s (54 k-points, 2 steps) to 20 s (250 k-points, 4 steps) on 4 vCPUs (AMD EPYC), summing to 42 s.", "r²SCAN+rVV10 single point with band energies, 2 runs (7 atoms, 54 k-points): 12 s (bands at 24 k-points) and 15 s (bands at 62 k-points) on 4 vCPUs (AMD EPYC).", "Together these used 6.3 vCPU-minutes."]}}